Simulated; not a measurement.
{"formula": "BaCuP", "space_group": "P-6m2", "property": "Raman spectrum", "method": {"name": "harmonic modes at Γ, from force constants, Born charges and Raman tensors by perturbation theory in r²SCAN, with Placzek's formula for a powder's areas at 532 nm and 300 K, off resonance", "program": "The DFT code, with our own scripts for the modes, their symmetries and their areas", "known_error": "In our tests on 40 insulators, half of 110 measured Raman lines were met within 1.4%, and nine in ten within 7%."}, "notes": ["Strongest means of largest area. Widths aren't calculated, and a narrow line may stand taller.", "Only a few kinds of bond are examined in naming a mode's motion, so it may also stretch others.", "Copper's filled 3d levels lie too high in r²SCAN, which often makes the gap far too narrow, so the electrons' response may be several times too large.", "Stability away from Γ wasn't calculated."], "caution": "Some of these results are doubtful; see the notes after them.", "values": {"lines_allowed_by_symmetry": 2, "strongest_line_cm-1": null, "strongest_line_percent_of_area": null, "strongest_line_efficiency_1e-9_per_cm_per_sr": null, "total_efficiency_1e-9_per_cm_per_sr": null, "lines": [{"frequency_cm-1": 109, "symmetry": "E′", "area_percent_of_strongest": null, "kinetic_energy_and_motion": "Cu 53%, Ba 39%"}, {"frequency_cm-1": 234, "symmetry": "E′", "area_percent_of_strongest": null, "kinetic_energy_and_motion": "P 79%, Cu 20%; stretches Cu–P"}], "optical_modes_by_where_symmetry_allows_them": {"infrared": "2A2″", "Raman and infrared": "2E′"}, "mean_electronic_permittivity": 11.35}, "structure": {"cell": {"a": 4.176, "c": 4.614}, "sites": [["Ba", "1a", 0, 0, 0], ["Cu", "1d", "1/3", "2/3", 0.5], ["P", "1f", "2/3", "1/3", 0.5]], "relaxed_in": "r²SCAN", "starting_structure": "a calculated one from the Open Quantum Materials Database"}, "ground_state": {"method": "r²SCAN", "program": "dft", "energy_above_hull_meV_per_atom": 0, "magnetic_order": "none"}, "notes_on_the_results": {"notes": ["In r²SCAN the crystal has almost no gap, so any laser would be in resonance. So the lines' areas are unsettled, and nothing that rests on them counts as a value.", "By the unsettled areas, the line of largest area, at 234 cm⁻¹ and of symmetry E′, has an efficiency of 174 × 10⁻⁹ per cm and steradian, and 97% of the area of all the transverse lines. Together, they have 180 × 10⁻⁹ per cm and steradian.", "With a least direct gap of only 0.87 eV in r²SCAN, the Raman strengths are rough, and in our test a gap of 1.2 eV gave ZnO the wrong strongest line. They grow fast as a gap narrows, so any error in the gap shows in them, and a laser of 2.33 eV that is near the real gap, or above it, gives other strengths, by resonance.", "Polar modes are given at their transverse frequencies, with only the Raman area that is scattered within about 15 cm⁻¹ of those. Their longitudinal and oblique waves scatter at other frequencies, up to 268 cm⁻¹, and are left out of the lines, the total and the shares.", "The remaining notes are on the crystal's structure and ground state.", "In r²SCAN, a gap as narrow as this crystal's is often half the real one, or less."]}, "run_times": {"this_property": ["r²SCAN DFPT Γ-point phonons, permittivity and Born charges with their ground state (3 atoms, 448 k-points, 3,150-point k-mesh for the density and further k-points of its own for the field's response): 63 s on 4 vCPUs (AMD EPYC).", "r²SCAN DFPT Raman tensors and χ⁽²⁾ with their ground state (3 atoms, 180 k-points, 2,028-point k-mesh for the density and further k-points of its own for the field's response): 3.4 min on 16 vCPUs (AMD EPYC).", "Together these used 59 vCPU-minutes."]}}